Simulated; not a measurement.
{"layers_of": "acac", "formula": "C5H7O2", "series": "Only the coverage changes.", "abbreviations": {"acac": "acetylacetonate, C5H7O2"}, "face": "Ru(10-15)", "about": "Part of a network of reactions for the thermal atomic layer deposition of Ru on itself. The slab was cut from the crystal at rev-vdW-DF2's lattice (a = 2.711, c = 4.276 Å), and is 7.2 Å thick, with its lowest 50% of atoms held. It has narrow (0001) terraces, between steps of both close-packed sorts. In rev-vdW-DF2's tests of this slab with Cl, CO and an adatom, a finer k-mesh than the energies' moved an energy of adsorption by up to 0.01 eV (0.6%), a wider cell (where the site was the same) by 0.01 eV (0.6%), and more held layers by 0.13 eV (7.0%), where the percentages are of those energies' mean size.", "method": "Plane-wave PAW DFT in our DFT code. rev-vdW-DF2 made the structures and vibrations, from starts that learned potentials proposed, and r²SCAN+rVV10, optB88-vdW and RPBE are single points on those structures. optB88-vdW is close kin to rev-vdW-DF2, so their agreement shows little. RPBE has no dispersion, so it binds large fragments too weakly, to the slab and to each other. A star marks what is adsorbed. Energies are electronic, with no zero-point energy unless they say so. PET-MAD ran with D3 dispersion. The slab is Ru100, with its lowest 50 atoms held, in a cell of 1.69 nm² by 27.5 Å, with a dipole correction. Its k-mesh is 2×2 shifted for structures and 2×2 shifted for energies, which are extrapolated from a Gaussian smearing of 0.2 eV. Each energy had a search for lower electronic states. rev-vdW-DF2's also tested for a magnet, and the other methods have spin only where it found one. Each layer is the lowest that was found with every copy whole and touching the slab, and with no atom of the slab over about 1.8 Å from its site. It has to repeat with the cell, so an order that doesn't fit is missed. Copies may not come within bonding distance, of about 1.25 single bonds, except by metal, Si or B atoms, or as bare P. Nothing here tests a layer against breaking up, or against a compound of the film. The cell holds only a few copies, and some counts can't pack evenly in it. So where the binding jumps, and by how much, depends on the cell as well as on the ligand. ", "known_errors": ["Against 9 binding energies of H, O and small molecules on Ru, Rh and Ir, derived from measurements, the mean absolute error was 0.33 eV (29% of the mean size) in rev-vdW-DF2, 0.49 (43%) in r²SCAN+rVV10, 0.33 (29%) in optB88-vdW and 0.29 (25%) in RPBE. In rev-vdW-DF2, all of them were too strong. RPBE's error is mostly that of NH₃ and two alkanes, which it binds too weakly or not at all. In rev-vdW-DF2, 7 differences between them of over 0.2 eV (0.61 on average) were 25% off, and 100% had the right sign. So rev-vdW-DF2 missed our pass mark (0.2 eV and 25%, with differences under 50% off and 85% right in sign). Trends between faces are barely tested. No measured case had a halogen, a precursor or a large ligand, or was on Mo or a compound.", "Against the 7 densest layers seen in vacuum on Ru and Rh, the mean absolute error was 0.10 of a layer (17% of the mean size) in rev-vdW-DF2, 0.14 (23%) in r²SCAN+rVV10, 0.10 (17%) in optB88-vdW and 0.08 (14%) in RPBE. Ours end where one more molecule binds by under 30 kT, partly at assumed temperatures, and Cl's and Br's were 56% and 31% too dense in rev-vdW-DF2, though slow sticking may limit the measured ones. Against 2 measured falls of binding with coverage on Ru, the mean absolute error was 0.18 eV (41% of the mean size) in rev-vdW-DF2, 0.15 (34%) in r²SCAN+rVV10, 0.18 (40%) in optB88-vdW and 0.07 (16%) in RPBE. So rev-vdW-DF2 met our pass mark (20% in the layers, and 0.2 eV and 50% in the falls). No measured case was of a large ligand, or on Mo or a compound.", "For 42 random fragments and faces, a search twice as long from another seed differed by 0.010 eV a copy on average over 216 counts (4% of their mean change with coverage), and 0.24 at worst, where no atom of the slab had moved by over 0.8 Å. Where one had, it was 0.037 eV a copy on average over 69 counts (11% of their mean change with coverage), and 0.23 at worst.", "In 54 random cases with no spin in the narrower cells, VASP's r²SCAN+rVV10 gave the changes in a copy's mean energy with coverage within 0.011 eV of this program's on average (2.4% of their mean size), and 0.05 eV at worst."], "search": "At each count the learned potential PET-MAD began 80 to 96 relaxations, of ordered and random arrangements and of changes to the lowest. Another learned potential also ranked the lowest, with short anneals. DFT relaxed up to 5 of each count, and a lower one may exist.", "reaction": "5 CH4(g) + 2 H2O(g) → acac* + 8.5 H2(g)", "how_to_read": "A further copy's energy is the mean for those added since the row before. Structures have z from the clean slab's highest atom, and leave out H. Distances between copies leave out H.", "clean_face_in_rev-vdW-DF2": {"sides_Å": [[14.21, 0.0], [-6.46, 11.91]], "repeats_of_its_smallest_cell": 5, "work_function_eV": 4.87, "highest_atoms_Å": "Ru 11.88 3.36 -2.30; Ru 13.17 0.98 -2.30; Ru 8.00 10.51 -2.30; Ru 9.29 8.12 -2.30; Ru 10.59 5.74 -2.30; Ru -1.70 11.42 -1.58; Ru -0.40 9.03 -1.58; Ru 0.89 6.65 -1.58; Ru 2.18 4.27 -1.59; Ru 3.47 1.89 -1.58; Ru 10.59 1.12 -1.50; Ru 5.42 10.65 -1.49; Ru 6.71 8.26 -1.49; Ru 8.00 5.88 -1.50; Ru 9.29 3.50 -1.49; Ru -3.00 9.17 -0.91; Ru -1.71 6.79 -0.91; Ru -0.42 4.40 -0.91; Ru 0.88 2.02 -0.91; Ru -4.29 11.55 -0.91; Ru 7.97 1.24 -0.76; Ru 2.80 10.77 -0.77; Ru 4.09 8.39 -0.77; Ru 5.38 6.01 -0.77; Ru 6.68 3.62 -0.77; Ru 12.59 2.20 -0.15; Ru 7.42 11.73 -0.15; Ru 8.71 9.35 -0.15; Ru 10.01 6.97 -0.15; Ru 11.30 4.59 -0.15; Ru 0.31 10.96 0.00; Ru 1.61 8.58 0.00; Ru 2.90 6.20 0.00; Ru 4.19 3.81 0.00; Ru 5.48 1.43 0.00"}, "layers": [{"copies": 1, "per_nm²": 0.6, "each_further_copy_eV": {"rev-vdW-DF2": 2.88, "r²SCAN+rVV10": 3.22, "optB88-vdW": 2.74, "RPBE": 5.13, "range": "2.39 eV, 68% of their mean size (0.48 eV without RPBE)", "signs": "agree"}, "in_rev-vdW-DF2": {"copies_by_their_bonds": {"C to 1 Ru (×2); O to 1 Ru (×2)": 1}, "bonds_to_the_slab_Å": {"C–Ru": "2.20 to 2.22", "O–Ru": "1.98 to 2.05"}, "mean_bader_charge_e": -0.77, "work_function_eV": 4.67, "largest_move_of_a_slab_atom_Å": 0.09, "structure_Å": "C 9.63 3.29 2.22; C 11.05 3.52 1.80; O 11.82 2.40 1.75; C 11.76 4.76 2.03; C 11.25 6.10 2.10; C 12.19 7.17 2.61; O 10.00 6.45 1.91"}}, {"copies": 2, "per_nm²": 1.2, "each_further_copy_eV": {"rev-vdW-DF2": 3.47, "r²SCAN+rVV10": 3.88, "optB88-vdW": 3.22, "RPBE": 5.66, "range": "2.44 eV, 60% of their mean size (0.66 eV without RPBE)", "signs": "agree"}, "mean_of_all_copies_eV": {"rev-vdW-DF2": 3.18, "r²SCAN+rVV10": 3.55, "optB88-vdW": 2.98, "RPBE": 5.4}, "in_rev-vdW-DF2": {"copies_by_their_bonds": {"O to 2 Ru (×2)": 1, "C to 1 Ru (×2); O to 1 Ru (×2)": 1}, "bonds_to_the_slab_Å": {"C–Ru": "2.17 to 2.21", "O–Ru": "1.97 to 2.20"}, "to_the_nearest_other_copy_Å": "4.38", "mean_bader_charge_e": -0.74, "work_function_eV": 4.25, "largest_move_of_a_slab_atom_Å": 0.1, "structure_Å": "C 9.18 3.67 2.70; C 9.19 5.10 2.28; O 10.17 5.46 1.50; C 8.18 5.98 2.68; C 8.00 7.31 2.28; C 6.80 8.09 2.70; O 8.83 7.94 1.50; C -1.55 10.32 2.41; C -0.61 11.41 1.96; O -1.15 12.66 1.94; C 0.83 11.35 2.16; C 1.72 10.24 2.19; C 3.15 10.52 2.60; O 1.40 8.97 2.06"}}, {"copies": 3, "per_nm²": 1.8, "each_further_copy_eV": {"rev-vdW-DF2": 3.33, "r²SCAN+rVV10": 3.72, "optB88-vdW": 3.13, "RPBE": 5.86, "range": "2.73 eV, 68% of their mean size (0.59 eV without RPBE)", "signs": "agree"}, "mean_of_all_copies_eV": {"rev-vdW-DF2": 3.23, "r²SCAN+rVV10": 3.61, "optB88-vdW": 3.03, "RPBE": 5.55}, "in_rev-vdW-DF2": {"copies_by_their_bonds": {"C to 1 Ru (×2); O to 1 Ru; O to 2 Ru": 1, "O to 2 Ru (×2)": 1, "C to 1 Ru (×2); O to 1 Ru (×2)": 1}, "bonds_to_the_slab_Å": {"C–Ru": "2.13 to 2.26", "O–Ru": "1.97 to 2.21"}, "to_the_nearest_other_copy_Å": "3.41 to 3.62", "mean_bader_charge_e": -0.79, "work_function_eV": 4.04, "largest_move_of_a_slab_atom_Å": 0.1, "structure_Å": "C 14.45 3.44 2.29; C 13.89 2.20 1.64; O 14.88 1.34 1.20; C 12.61 1.70 2.09; C 12.17 0.35 2.09; C 10.84 -0.02 2.67; O 12.86 -0.64 1.63; C 6.83 8.07 2.70; C 8.09 7.37 2.35; O 8.88 7.98 1.52; C 8.40 6.09 2.87; C 9.46 5.26 2.49; C 9.65 3.92 3.13; O 10.33 5.56 1.57; C 3.84 -1.49 2.46; C 4.84 -0.42 2.12; O 6.08 -0.84 2.02; C 4.40 0.92 1.98; C 5.16 2.17 2.02; C 6.42 2.32 2.84; O 4.39 3.30 1.97"}}, {"copies": 4, "per_nm²": 2.4, "each_further_copy_eV": {"rev-vdW-DF2": 3.48, "r²SCAN+rVV10": 3.83, "optB88-vdW": 3.3, "RPBE": 6.05, "range": "2.75 eV, 66% of their mean size (0.53 eV without RPBE)", "signs": "agree"}, "mean_of_all_copies_eV": {"rev-vdW-DF2": 3.29, "r²SCAN+rVV10": 3.66, "optB88-vdW": 3.1, "RPBE": 5.68}, "in_rev-vdW-DF2": {"copies_by_their_bonds": {"C to 1 Ru (×2); O to 1 Ru; O to 2 Ru": 1, "C to 1 Ru; C to 2 Ru; O to 1 Ru (×2)": 1, "O to 2 Ru (×2)": 1, "C to 1 Ru (×3); O to 1 Ru (×2)": 1}, "bonds_to_the_slab_Å": {"C–Ru": "2.16 to 2.53", "O–Ru": "1.98 to 2.22"}, "to_the_nearest_other_copy_Å": "3.27 to 3.42", "mean_bader_charge_e": -0.81, "work_function_eV": 3.75, "largest_move_of_a_slab_atom_Å": 0.1, "structure_Å": "C 6.83 6.93 2.53; C 8.17 7.34 2.01; O 8.90 6.38 1.55; C 8.59 8.70 2.05; C 9.89 9.23 1.67; C 10.42 10.45 2.36; O 10.90 8.40 1.22; C 0.46 6.90 2.50; C 1.82 7.36 2.00; O 2.77 6.41 1.98; C 2.13 8.77 2.15; C 3.40 9.38 1.88; C 3.62 10.78 2.40; O 4.42 8.79 1.35; C 10.64 4.13 3.51; C 11.45 3.10 2.79; O 11.65 3.34 1.53; C 11.98 1.97 3.43; C 12.75 0.95 2.86; C 13.26 -0.18 3.72; O 13.08 0.89 1.61; C 2.95 2.55 2.59; C 4.40 2.58 2.13; O 4.96 3.77 2.00; C 5.10 1.32 2.18; C 6.50 1.02 1.99; C 7.60 1.96 2.39; O 6.83 -0.30 1.98"}}, {"copies": 5, "per_nm²": 3.0, "each_further_copy_eV": {"rev-vdW-DF2": 5.36, "r²SCAN+rVV10": 5.83, "optB88-vdW": 4.96, "RPBE": 8.13, "range": "3.17 eV, 52% of their mean size (0.87 eV without RPBE)", "signs": "agree"}, "mean_of_all_copies_eV": {"rev-vdW-DF2": 3.71, "r²SCAN+rVV10": 4.09, "optB88-vdW": 3.47, "RPBE": 6.17}, "in_rev-vdW-DF2": {"copies_by_their_bonds": {"O to 2 Ru (×2)": 2, "C to 1 Ru; O to 1 Ru (×2)": 1, "C to 1 Ru (×2); O to 1 Ru (×2)": 1, "C to 1 Ru (×3); O to 1 Ru (×2)": 1}, "bonds_to_the_slab_Å": {"C–Ru": "2.18 to 2.48", "O–Ru": "1.99 to 2.24"}, "to_the_nearest_other_copy_Å": "2.79 to 3.32", "mean_bader_charge_e": -0.76, "work_function_eV": 3.16, "largest_move_of_a_slab_atom_Å": 0.15, "structure_Å": "C 5.30 7.46 3.41; C 5.41 7.63 1.92; O 4.62 8.47 1.38; C 6.42 6.97 1.13; C 7.36 5.99 1.61; C 6.98 4.93 2.62; O 8.56 5.92 1.21; C 2.94 10.54 3.44; C 1.81 10.31 2.47; O 1.33 11.35 1.89; C 1.35 8.99 2.22; C 0.00 8.74 1.68; C -0.68 7.46 2.06; O -0.82 9.76 1.39; C 10.13 7.31 3.70; C 9.40 8.33 2.87; O 9.74 8.41 1.63; C 8.45 9.18 3.47; C 7.67 10.17 2.84; C 6.74 11.02 3.66; O 7.70 10.40 1.57; C 15.14 2.35 2.27; C 13.94 3.09 1.72; O 14.17 4.30 1.26; C 12.65 2.56 2.04; C 11.38 3.22 1.88; C 10.13 2.47 2.30; O 11.29 4.55 1.86; C 2.21 5.44 3.73; C 3.21 4.61 2.98; O 3.47 5.00 1.76; C 3.77 3.47 3.57; C 4.51 2.46 2.93; C 4.93 1.20 3.62; O 4.84 2.54 1.67"}}, {"copies": 7, "per_nm²": 4.1, "each_further_copy_eV": {"rev-vdW-DF2": 5.35, "r²SCAN+rVV10": 5.75, "optB88-vdW": 4.99, "RPBE": 8.1, "range": "3.11 eV, 51% of their mean size (0.76 eV without RPBE)", "signs": "agree"}, "mean_of_all_copies_eV": {"rev-vdW-DF2": 4.18, "r²SCAN+rVV10": 4.57, "optB88-vdW": 3.9, "RPBE": 6.72}, "in_rev-vdW-DF2": {"copies_by_their_bonds": {"O to 1 Ru; O to 2 Ru": 3, "C to 1 Ru (×2); O to 1 Ru; O to 2 Ru": 1, "O to 1 Ru (×2)": 1, "O to 1 Ru": 1, "C to 1 Ru (×2); H to 1 Ru; O to 1 Ru; O to 2 Ru": 1}, "bonds_to_the_slab_Å": {"C–Ru": "2.12 to 2.49", "H–Ru": "1.93", "O–Ru": "2.05 to 2.34"}, "to_the_nearest_other_copy_Å": "2.65 to 2.99", "mean_bader_charge_e": -0.68, "work_function_eV": 3.33, "largest_move_of_a_slab_atom_Å": 0.16, "structure_Å": "C 15.88 2.14 3.11; C 14.95 1.15 2.51; O 15.03 1.02 1.22; C 14.13 0.37 3.31; C 13.21 -0.58 2.86; C 12.43 -1.38 3.87; O 12.93 -0.84 1.63; C 10.15 5.75 3.89; C 10.04 5.37 2.45; O 11.01 5.82 1.67; C 9.05 4.61 1.85; C 7.89 4.00 2.34; C 7.62 3.89 3.82; O 7.01 3.53 1.54; C -1.15 8.53 3.28; C -0.09 9.02 2.34; O 0.54 8.09 1.72; C 0.19 10.40 2.19; C 1.42 11.01 1.74; C 1.92 12.28 2.38; O 2.46 10.21 1.31; C 3.91 5.08 4.26; C 4.23 3.90 3.35; O 4.13 4.08 2.09; C 4.63 2.72 4.00; C 5.08 1.51 3.47; C 5.53 0.50 4.53; O 5.18 1.18 2.23; C -3.56 10.64 2.53; C -4.57 9.61 2.92; O -5.21 9.01 1.97; C -4.80 9.32 4.27; C -5.78 8.43 4.81; C -5.86 8.34 6.33; O -6.57 7.72 4.15; C 0.21 5.23 2.74; C -0.63 4.07 2.36; O -0.48 3.64 1.14; C -1.51 3.46 3.25; C -2.42 2.44 2.94; C -3.30 1.94 4.06; O -2.62 1.90 1.80; C 6.19 6.51 1.56; C 5.84 7.85 1.04; O 6.83 8.54 0.53; C 4.63 8.56 1.42; C 3.65 7.89 2.26; C 3.23 8.45 3.58; O 3.16 6.76 1.94"}}, {"copies": 8, "per_nm²": 4.7, "each_further_copy_eV": {"rev-vdW-DF2": 6.7, "r²SCAN+rVV10": 7.16, "optB88-vdW": 6.37, "RPBE": 10.62, "range": "4.25 eV, 55% of their mean size (0.79 eV without RPBE)", "signs": "agree"}, "mean_of_all_copies_eV": {"rev-vdW-DF2": 4.49, "r²SCAN+rVV10": 4.89, "optB88-vdW": 4.21, "RPBE": 7.21}, "in_rev-vdW-DF2": {"copies_by_their_bonds": {"O to 1 Ru (×2)": 3, "C to 1 Ru; O to 1 Ru (×2)": 1, "C to 1 Ru (×3); H to 1 Ru; O to 1 Ru (×2)": 1, "O to 1 Ru": 1, "O to 1 Ru; O to 2 Ru": 1, "C to 1 Ru; H to 1 Ru; O to 1 Ru (×2)": 1}, "bonds_to_the_slab_Å": {"C–Ru": "2.14 to 2.41", "H–Ru": "1.84 to 1.87", "O–Ru": "2.03 to 2.25"}, "to_the_nearest_other_copy_Å": "2.69 to 2.90", "mean_bader_charge_e": -0.64, "work_function_eV": 3.33, "largest_move_of_a_slab_atom_Å": 0.2, "structure_Å": "C -0.92 0.63 4.07; C -0.92 0.80 2.57; O -0.66 -0.23 1.87; C -1.01 2.13 1.91; C 0.42 2.54 2.04; C 0.92 3.06 3.34; O 1.27 2.33 1.14; C 10.70 8.28 3.92; C 10.46 7.00 3.17; O 10.20 7.02 1.92; C 10.63 5.82 3.89; C 10.91 4.54 3.39; C 11.22 3.55 4.51; O 10.98 4.17 2.17; C -2.28 9.48 1.34; C -0.81 9.31 1.21; O -0.43 8.04 0.85; C -0.02 10.05 2.20; C 1.15 9.47 2.74; C 1.46 9.62 4.21; O 1.93 8.74 2.05; C 6.71 1.30 4.28; C 5.76 1.17 3.12; O 6.21 1.51 1.98; C 4.49 0.62 3.35; C 3.51 0.36 2.38; C 2.22 -0.21 2.85; O 3.64 0.54 1.11; C 6.86 7.18 1.74; C 7.58 8.19 2.57; O 8.21 9.13 1.94; C 7.51 8.02 3.96; C 7.86 8.90 5.04; C 7.53 8.38 6.44; O 8.36 10.03 4.93; C -0.59 5.77 2.82; C 0.84 5.83 2.40; O 1.09 5.51 1.18; C 1.78 6.23 3.35; C 3.13 6.51 3.11; C 3.98 6.89 4.30; O 3.69 6.52 1.96; C 8.05 4.21 2.53; C 6.58 4.22 2.37; O 6.13 4.21 1.15; C 5.71 4.20 3.45; C 4.36 3.81 3.36; C 3.69 3.54 4.70; O 3.71 3.59 2.29; C 3.50 12.94 3.15; C 3.05 12.42 1.82; O 2.31 13.23 1.18; C 3.37 11.13 1.30; C 4.25 10.12 1.85; C 4.86 10.11 3.21; O 4.55 9.09 1.17"}}], "denser_layers": "The search stopped once further copies bound over 3.5 eV more weakly than a lone one on PET-MAD. Beyond 7 in the cell further copies bind over 3.5 eV more weakly than a lone one in rev-vdW-DF2, so those rows are forced packings. A real layer may saturate well before that.", "whether_the_methods_agree_on_further_copies": {"margin_eV": 0.05, "on_each_member's_sign": {"agree": 7, "disagree": 0}, "on_each_pair's_order": {"agree": 18, "disagree": 2, "too_close_to_tell": 1}}, "run_times": ["a search for a fragment's layers with the learned potential PET-MAD (240 atoms): 7,437 s on 16 vCPUs (AMD EPYC).", "anneals by molecular dynamics, and relaxations with a learned potential, and not DFT, 7 runs (114 to 212 atoms): 77 to 134 s each on one shared H100.", "relaxations with a learned potential, and not DFT, 7 runs (114 to 212 atoms): 2 to 5 s each on one shared H100.", "rev-vdW-DF2 relaxation of a slab in our DFT code, 31 runs (100 to 212 atoms): 60 to 1,517 s each on 16 vCPUs (AMD EPYC, Intel Xeon).", "rev-vdW-DF2 single point on a slab in our DFT code, with a search for lower electronic states, 9 runs (100 to 212 atoms): 54 to 2,286 s each on 16 vCPUs (AMD EPYC, Intel Xeon).", "r²SCAN+rVV10 single point on a slab in our DFT code, with a search for lower electronic states, 8 runs (100 to 212 atoms): 334 to 978 s each on 16 vCPUs (AMD EPYC, Intel Xeon).", "optB88-vdW single point on a slab in our DFT code, with a search for lower electronic states, 8 runs (100 to 212 atoms): 91 to 229 s each on 16 vCPUs (AMD EPYC, Intel Xeon).", "RPBE single point on a slab in our DFT code, with a search for lower electronic states, 8 runs (100 to 212 atoms): 70 to 232 s each on 16 vCPUs (AMD EPYC, Intel Xeon)."]}